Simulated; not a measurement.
{"formula": "Pb3V2O8", "space_group": "C2", "property": "infrared spectrum", "method": {"name": "r²SCAN, from the harmonic vibrations at Γ and the Born charges", "program": "dft", "known_error": "In our tests of r²SCAN on 200 measured infrared and Raman lines of 41 crystals, half of the frequencies were within 1.6% and nine in ten within 7%, soft ones worst, but no intensity was compared with a measurement."}, "notes": ["By symmetry, the optical modes are 18A + 18B, seen in both Raman and infrared spectra.", "Only a few kinds of bond are examined in naming a mode's motion, so it may also stretch others.", "The lines are at their harmonic, transverse frequencies. Stability away from Γ wasn't calculated. Intensities are areas, averaged over directions and for a mole of the formula as it's written. A relative one has the largest as 100. Brackets give the direction of the field that is absorbed. Only the main shares of the kinetic energy are given.", "r²SCAN can greatly overstate the polar distortion of a salt of Pb or Bi, and the frequencies and the static permittivity may then be well off.", "The values leave out spin–orbit coupling.", "The remaining notes are on the crystal's structure and ground state.", "In our tests on thirteen oxides of pentavalent V, the gap in r²SCAN was from 13% narrower than the measured one to 30% wider, and more often wider.", "With spin–orbit coupling a gap in r²SCAN is usually too narrow, so it needn't be nearer the real one than the gap without."], "caution": "Some of these results are doubtful; see the notes after them.", "values": {"infrared_active_lines": 36, "strongest_line_cm-1": 783, "its_intensity_km_per_mol": 2485, "total_intensity_km_per_mol": 12499, "highest_polar_longitudinal_frequency_cm-1": 901, "lines": [{"frequency_cm-1": 41, "symmetry": "B (⊥ b)", "relative_intensity": 4, "raman_active": true, "kinetic_energy": "Pb 86%"}, {"frequency_cm-1": 45, "symmetry": "A (∥ b)", "relative_intensity": 2, "raman_active": true, "kinetic_energy": "Pb 80%"}, {"frequency_cm-1": 63, "symmetry": "B (⊥ b)", "relative_intensity": 2, "raman_active": true, "kinetic_energy": "Pb 91%"}, {"frequency_cm-1": 63, "symmetry": "A (∥ b)", "relative_intensity": 0, "raman_active": true, "kinetic_energy": "Pb 94%"}, {"frequency_cm-1": 76, "symmetry": "B (⊥ b)", "relative_intensity": 5, "raman_active": true, "kinetic_energy": "Pb 82%"}, {"frequency_cm-1": 80, "symmetry": "A (∥ b)", "relative_intensity": 0, "raman_active": true, "kinetic_energy": "Pb 89%"}, {"frequency_cm-1": 98, "symmetry": "A (∥ b)", "relative_intensity": 13, "raman_active": true, "kinetic_energy": "O 44%, Pb 37%, V 19%"}, {"frequency_cm-1": 99, "symmetry": "B (⊥ b)", "relative_intensity": 28, "raman_active": true, "kinetic_energy": "Pb 45%, O 35%, V 21%"}, {"frequency_cm-1": 119, "symmetry": "B (⊥ b)", "relative_intensity": 8, "raman_active": true, "kinetic_energy": "O 52%, V 37%", "motion": "shifts VO₄ groups"}, {"frequency_cm-1": 130, "symmetry": "B (⊥ b)", "relative_intensity": 17, "raman_active": true, "kinetic_energy": "O 53%, Pb 24%, V 23%"}, {"frequency_cm-1": 131, "symmetry": "A (∥ b)", "relative_intensity": 11, "raman_active": true, "kinetic_energy": "O 90%", "motion": "turns VO₄ groups"}, {"frequency_cm-1": 136, "symmetry": "A (∥ b)", "relative_intensity": 0, "raman_active": true, "kinetic_energy": "O 68%, V 29%"}, {"frequency_cm-1": 154, "symmetry": "A (∥ b)", "relative_intensity": 2, "raman_active": true, "kinetic_energy": "O 69%, V 26%", "motion": "stretches Pb–O"}, {"frequency_cm-1": 167, "symmetry": "B (⊥ b)", "relative_intensity": 4, "raman_active": true, "kinetic_energy": "O 89%", "motion": "turns VO₄ groups"}, {"frequency_cm-1": 176, "symmetry": "A (∥ b)", "relative_intensity": 0, "raman_active": true, "kinetic_energy": "O 58%, V 32%", "motion": "shifts VO₄ groups"}, {"frequency_cm-1": 188, "symmetry": "B (⊥ b)", "relative_intensity": 3, "raman_active": true, "kinetic_energy": "O 98%", "motion": "turns VO₄ groups"}, {"frequency_cm-1": 210, "symmetry": "A (∥ b)", "relative_intensity": 0, "raman_active": true, "kinetic_energy": "O 92%", "motion": "turns VO₄ groups"}, {"frequency_cm-1": 212, "symmetry": "B (⊥ b)", "relative_intensity": 3, "raman_active": true, "kinetic_energy": "O 85%", "motion": "turns VO₄ groups"}, {"frequency_cm-1": 305, "symmetry": "A (∥ b)", "relative_intensity": 4, "raman_active": true, "kinetic_energy": "O 90%", "motion": "bends VO₄ groups"}, {"frequency_cm-1": 310, "symmetry": "B (⊥ b)", "relative_intensity": 1, "raman_active": true, "kinetic_energy": "O 96%", "motion": "bends VO₄ groups"}, {"frequency_cm-1": 322, "symmetry": "B (⊥ b)", "relative_intensity": 2, "raman_active": true, "kinetic_energy": "O 84%, V 15%", "motion": "bends VO₄ groups"}, {"frequency_cm-1": 328, "symmetry": "A (∥ b)", "relative_intensity": 1, "raman_active": true, "kinetic_energy": "O 98%", "motion": "bends VO₄ groups"}, {"frequency_cm-1": 342, "symmetry": "B (⊥ b)", "relative_intensity": 0, "raman_active": true, "kinetic_energy": "O 89%", "motion": "bends VO₄ groups"}, {"frequency_cm-1": 348, "symmetry": "A (∥ b)", "relative_intensity": 1, "raman_active": true, "kinetic_energy": "O 90%", "motion": "bends VO₄ groups"}, {"frequency_cm-1": 361, "symmetry": "A (∥ b)", "relative_intensity": 0, "raman_active": true, "kinetic_energy": "O 89%", "motion": "bends VO₄ groups"}, {"frequency_cm-1": 363, "symmetry": "B (⊥ b)", "relative_intensity": 2, "raman_active": true, "kinetic_energy": "O 82%, V 17%", "motion": "bends VO₄ groups"}, {"frequency_cm-1": 391, "symmetry": "B (⊥ b)", "relative_intensity": 3, "raman_active": true, "kinetic_energy": "O 88%", "motion": "bends VO₄ groups"}, {"frequency_cm-1": 425, "symmetry": "A (∥ b)", "relative_intensity": 0, "raman_active": true, "kinetic_energy": "O 85%", "motion": "bends VO₄ groups"}, {"frequency_cm-1": 745, "symmetry": "B (⊥ b)", "relative_intensity": 98, "raman_active": true, "kinetic_energy": "O 63%, V 37%", "motion": "stretches V–O antisymmetrically"}, {"frequency_cm-1": 745, "symmetry": "A (∥ b)", "relative_intensity": 59, "raman_active": true, "kinetic_energy": "O 64%, V 36%", "motion": "stretches V–O antisymmetrically"}, {"frequency_cm-1": 756, "symmetry": "B (⊥ b)", "relative_intensity": 65, "raman_active": true, "kinetic_energy": "O 62%, V 38%", "motion": "stretches V–O antisymmetrically"}, {"frequency_cm-1": 759, "symmetry": "A (∥ b)", "relative_intensity": 44, "raman_active": true, "kinetic_energy": "O 61%, V 39%", "motion": "stretches V–O antisymmetrically"}, {"frequency_cm-1": 783, "symmetry": "B (⊥ b)", "relative_intensity": 100, "raman_active": true, "kinetic_energy": "O 69%, V 31%", "motion": "stretches V–O antisymmetrically"}, {"frequency_cm-1": 797, "symmetry": "A (∥ b)", "relative_intensity": 0, "raman_active": true, "kinetic_energy": "O 63%, V 37%", "motion": "stretches V–O antisymmetrically"}, {"frequency_cm-1": 846, "symmetry": "A (∥ b)", "relative_intensity": 0, "raman_active": true, "kinetic_energy": "O 99%", "motion": "stretches V–O symmetrically"}, {"frequency_cm-1": 850, "symmetry": "B (⊥ b)", "relative_intensity": 18, "raman_active": true, "kinetic_energy": "O 96%", "motion": "stretches V–O"}]}, "structure": {"cell": {"a": 9.405, "b": 6.298, "c": 7.483, "beta": 116.19}, "sites": [["Pb", "2a", 0, 0, 0], ["Pb", "4c", 0.2244, 0.946, 0.6187], ["V", "4c", 0.0937, 0.5054, 0.7982], ["O", "4c", 0.026, 0.2868, 0.2933], ["O", "4c", 0.0381, 0.7097, 0.2335], ["O", "4c", 0.2045, 0.5603, 0.6733], ["O", "4c", 0.2249, 0.4579, 0.0392]], "relaxed_in": "r²SCAN", "starting_structure": "a calculated one from the Materials Project"}, "ground_state": {"method": "r²SCAN", "program": "dft", "energy_above_hull_meV_per_atom": 0, "magnetic_order": "none"}, "notes_on_the_results": {"notes": ["The second strongest line, at 745 cm⁻¹, is 98% as strong as the strongest, so a small error could make them change places.", "The Born charges, as means over directions and each element's atoms, are 3.56 for Pb, 3.76 for V and −2.27 for O. A line's dipole needn't follow from the mean Born charges, since their principal values run from 2.74 to 4.27 for Pb, from 2.86 to 4.62 for V and from −4.52 to −0.76 for O."]}, "run_times": {"this_property": ["r²SCAN DFPT Γ-point phonons, permittivity and Born charges with their ground state (13 atoms, 48 k-points, further k-points of its own for the field's response): 41 s on 16 vCPUs (Intel Xeon).", "r²SCAN DFPT Γ-point phonons with their ground state (13 atoms, 196 k-points): 59 s on 16 vCPUs (AMD EPYC).", "Together these used 27 vCPU-minutes."]}}